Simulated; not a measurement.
{"property": "binding of a point defect to a dislocation", "host": "Si", "host_structure": "diamond-cubic", "dislocation": "Frank partial of interstitial type", "burgers_vector": "1/3⟨111⟩, 3.14 Å long", "line": "⟨110⟩", "fault_plane": "{111}", "form": "5/7 ring, with every atom fourfold (rings as seen along the line)", "defect": "Ru in place of Si", "series": ["Substitutes for Si, and its vacancy, at the Frank partial of interstitial type in Si, by defect", "Ru in place of Si at the dislocations of Si, by dislocation", "Substitutional Ru at the Frank partial of interstitial type in diamond-cubic elements, by host"], "definition": "The defect's energy in the perfect crystal less that at its best place found at the core, each over the same cell without it, so that a positive value means attraction. The defect is defined by the atoms added and removed, and may take any shape. The main value has the Fermi level at the middle of each method's own gap, and on each side the charge that HSE06 makes stable there, among those found. The cores' own bands keep their filling.", "cell": "A periodic cell of 624 atoms, 15.4 Å long along the line, has two straight dislocations of opposite sign, joined by a ribbon of extrinsic stacking fault. Each lies 19 Å from the nearest other, and the cell was strained to cancel its mean stress, except along the line. One dislocation takes the defect.", "method": "Plane-wave PAW DFT in our DFT code, at 0 K, with no vibrations or spin–orbit coupling. Every run has a cutoff of 330 eV (the middle of its fade, and below the program's default for many elements) and Gaussian smearing of 0.01 eV. r²SCAN relaxed the structures, at its own lattice. The values in HSE06 and a dielectric-dependent r²SCAN hybrid (8.5% exact exchange, which is 1/ε∞ in r²SCAN) are single points on those. Each supercell's energy follows our DFT code's search for lower electronic states, magnetic ones included. The reference is a perfect supercell of 576 atoms with the same length along the line. Forces are under 0.02 eV/Å, at the k-point (¼, ¼, ¼). Charged cells have Kumagai and Oba's correction, with r²SCAN's static permittivity (a mean of 11.7), and the two cells are aligned by the potential at the atoms farthest from the cores. A charge counts only where our own test finds its carriers bound to the defect, and not spread through the cell or along a core. A carrier that only a hybrid's own relaxation would trap is missed.", "search": "At the core the learned potential PET-MAD made 66 relaxations, from unlike sites and from random leaps. At each charge of the main search another learned potential relaxed 46 starts. DFT relaxed 15 structures: the lowest of those and some sites picked for their strain or bonding, and at other charges its own lowest and some with a bond opened. The perfect crystal was searched likewise, with 4 in DFT.", "known_errors": "This kind of calculation missed its small check against measurements. In Si, r²SCAN binds neutral O 44% and neutral B 90% more strongly than measured, and neutral Au 53% more weakly, though measurements average over sites. A weaker check of sites, mostly against images of nitride alloys, passed with 9 of 10: in eight cases in GaN, AlN and diamond (four from one experiment) r²SCAN puts the solute on the observed side of the core, as its size alone would, and in GaN it picks the dislocation that gathers more Al, but not the one that gathers more Mg. Binding energies in other hosts, and the charge levels, are unchecked. In 15 repeats, a cell with 1.8 times the atoms changed r²SCAN's binding by 0.025 eV (3%) on average, and by up to 0.08 eV (20%) for a charged dopant in GaAs. In 5, a longer line changed it by 0.016 eV (1%) on average. In 29 random cases, two searches from different seeds, one twice as wide and neither with exchanges of atoms, gave main values within 0.05 eV in 25. For a vacancy and an interstitial in SiC they differed by 0.6 and 0.7 eV (19 and 66%). In 6 cases the energy at some charge differed by over 0.1 eV, so the other charges and the levels are less sure. On 67 bindings in 14 semiconductors, r²SCAN in VASP differed by 0.024 eV (2%) on average, and at most by 0.18 eV (43%), for Cu in InP. That leaves out five in which VASP ended in another spin state, and those in which it gave no value. In 58 tests of r²SCAN, PBEsol and RPBE on small cells, these settings gave forces within 0.5% of those at 600 eV with the default cores.", "charge": {"at_the_core": 0, "in_the_perfect_crystal": 0}, "binding_energy_eV": {"r²SCAN": 0.99, "HSE06": 1.18, "dielectric-dependent r²SCAN hybrid": 1.04}, "agreement": "All find attraction. They span 0.19 eV, or 18% of their mean size.", "by_charge": {"+2": {"r²SCAN at the core": "7 Si at 2.28–2.54 Å, 0.0 μB, but not stable while the clean core is neutral, so the core itself may hold these carriers", "r²SCAN in the perfect crystal": "leaves holes in a band"}, "+1": {"r²SCAN at the core": "7 Si at 2.27–2.53 Å, 1.0 μB, but not stable while the clean core is neutral, so the core itself may hold these carriers", "r²SCAN in the perfect crystal": "not calculated"}, "0": {"r²SCAN at the core": "5 Si at 2.23–2.60 Å, 0.0 μB", "r²SCAN in the perfect crystal": "4 Si at 2.31 Å, 0.0 μB", "binding_eV": {"r²SCAN": 0.99, "HSE06": 1.18}}, "−1": {"r²SCAN at the core": "6 Si at 2.32–2.68 Å, 1.0 μB, but not stable while the clean core is neutral, so the core itself may hold these carriers", "r²SCAN in the perfect crystal": "not calculated"}, "−2": {"r²SCAN at the core": "leaves electrons in a band", "r²SCAN in the perfect crystal": "leaves electrons in a band"}}, "charge_levels": {"about": "Transitions between the charges that count, in eV above the perfect crystal's valence edge, so with no shallow, hydrogen-like ones. HSE06 has only the charges that r²SCAN makes stable, or nearly so, in or near its gap, at the core or in the crystal. The core's are given only within the window in which the clean core stays neutral, as judged by the clean array's bands and by opening a bond to trap two carriers.", "r²SCAN": {"crystal's_gap": 0.77, "in_the_perfect_crystal": "none found", "window": [0.16, 0.42], "at_the_core": "none found", "binding_eV_with_the_Fermi_level_at_the_window's_ends": [0.99, 0.99]}, "HSE06": {"crystal's_gap": 1.15, "in_the_perfect_crystal": "none found", "window": [0.19, 0.8], "at_the_core": "none found", "binding_eV_with_the_Fermi_level_at_the_window's_ends": [1.18, 1.18]}}, "by_place": {"about": "r²SCAN's binding at each unlike place that it relaxed, with the charge 0 there and in the perfect crystal.", "columns": ["x from the core's middle (Å)", "y", "the clean site's volume (% over the crystal's)", "nearest atoms", "binding (eV)"], "rows": [[0.1, 0.9, -3.9, "5 Si at 2.23–2.60 Å", 0.99], [-0.6, -0.2, -2.9, "6 Si at 2.29–2.67 Å", 0.8], [0.7, -0.8, -2.9, "7 Si at 2.26–2.52 Å", 0.67], [1.9, 0.8, -11.9, "6 Si at 2.34–2.54 Å", 0.15], [8.1, 10.1, 0.0, "4 Si at 2.29–2.33 Å", -0.01, "between the dislocations"], [-2.8, 2.3, 10.2, "4 Si at 2.30–2.48 Å", -0.12]]}, "structures_in_r²SCAN": {"about": "Of the main states. Atoms are given in Å from the guest, with z along the line, and at the core y normal to {111}. The crystal's nearest neighbours are 2.36 Å apart. A Löwdin charge depends on its basis, and suits only a comparison of the two places.", "clean_core": {"period_ang": 3.85, "in_7.70_ang_of_line": {"rings_of_3_4_5_or_7_atoms": {"5": 4, "7": 6}, "atoms_without_their_four_usual_neighbours": {}}, "shortest_and_longest_bonds_ang": {"Si–Si": [2.26, 2.54]}, "least_and_greatest_bond_angle_deg": [86, 133]}, "at_the_core": {"ang_from_the_core's_middle": 0.9, "side": "level with its middle", "clean_site's_Voronoi_volume_percent_over_the_crystal's": -3.9, "clean_site's_neighbours": {"Si": 4}, "electron's_potential_energy_at_the_clean_site_over_the_far_atoms'_eV": 0.23, "nearest_atoms": "5 Si at 2.23–2.60 Å", "ang_off_its_site": 0.63, "host_atoms_that_moved_over_0.3_bonds": 0, "Lowdin_charge_e": 0.11, "moment_added_to_the_cell_muB": 0.0, "atoms": ["Ru 0.00 0.00 0.00", "Si 0.29 -1.16 1.88", "Si 0.60 2.27 0.24", "Si 2.36 -0.08 0.09", "Si 0.01 -1.33 -1.99", "Si -1.76 -1.86 0.50", "Si -0.74 2.74 -1.64", "Si -3.08 -1.01 -1.34", "Si -2.87 1.48 -1.52", "Si -0.74 2.79 2.15", "Si 2.83 -2.34 0.13", "Si 1.72 -2.95 -1.82", "Si 0.53 -0.01 -3.88", "Si -2.80 -1.01 2.54", "Si 0.69 0.08 3.88", "Si -2.82 1.50 2.33", "Si 1.76 -2.99 2.09", "Si 3.67 0.58 -1.74", "Si -1.96 -2.09 -3.12", "Si 3.76 0.60 1.88"]}, "in_the_perfect_crystal": {"nearest_atoms": "4 Si at 2.31 Å", "ang_off_its_site": 0.0, "host_atoms_that_moved_over_0.3_bonds": 0, "Lowdin_charge_e": 0.07, "moment_added_to_the_cell_muB": 0.0, "relaxation_volume_from_the_cell's_pressure_ang3": -2.9, "atoms": ["Ru 0.00 0.00 0.00", "Si 0.00 2.31 0.00", "Si 1.09 -0.77 1.89", "Si 1.09 -0.77 -1.89", "Si -2.18 -0.77 0.00", "Si 3.33 0.00 1.91", "Si -3.32 0.00 1.92", "Si 1.10 -3.14 1.91", "Si 2.22 3.13 0.00", "Si -1.11 3.13 1.92", "Si 3.33 0.00 -1.92", "Si -0.01 0.00 3.84", "Si -2.21 -3.14 0.00", "Si 1.10 -3.14 -1.92", "Si -1.11 3.13 -1.93", "Si -3.32 0.00 -1.93", "Si -0.01 0.00 -3.84"]}}, "run_times": ["r²SCAN relaxation of the host alone in the dipole's cell, with a search for lower electronic states, in our DFT code (624 atoms): 403 s on 32 vCPUs (AMD EPYC).", "a search of a defect's sites and shapes, with the learned potential PET-MAD, 2 runs (576 to 624 atoms): 403 to 487 s each on 16 vCPUs (AMD EPYC).", "r²SCAN relaxation of the defect in the dipole's cell, with a search for lower electronic states, in our DFT code, 15 runs (624 atoms): 50 to 94 s each on one H100.", "relaxations with a learned potential, and not DFT, 8 runs (576 to 624 atoms): 5 to 11 s each on one shared H100.", "r²SCAN relaxation of the host after the guest has left, in the dipole's cell, with a search for lower electronic states, in our DFT code, 6 runs (624 atoms): 31 to 36 s each on one H100.", "HSE06 single point of the defect in the dipole's cell, with a search for lower electronic states, in our DFT code, 4 runs (624 atoms): 67 to 82 s each on one H100.", "HSE06 single point of the host alone in the dipole's cell, with a search for lower electronic states, in our DFT code (624 atoms): 51 s on one H200.", "r²SCAN relaxation of carriers that the clean core traps, in the dipole's cell, with a search for lower electronic states, in our DFT code, 2 runs (624 atoms): 420 to 443 s each on 32 vCPUs (AMD EPYC).", "dielectric-dependent r²SCAN hybrid single point of the defect in the dipole's cell, with a search for lower electronic states, in our DFT code (624 atoms): 87 s on one H100.", "dielectric-dependent r²SCAN hybrid single point of the host alone in the dipole's cell, with a search for lower electronic states, in our DFT code (624 atoms): 70 s on one H100.", "r²SCAN relaxation of the host alone in the perfect supercell, with a search for lower electronic states, in our DFT code (576 atoms): 321 s on 32 vCPUs (AMD EPYC).", "r²SCAN relaxation of the defect in the perfect supercell, with a search for lower electronic states, in our DFT code, 4 runs (576 atoms): 43 to 57 s each on one H100.", "HSE06 single point of the defect in the perfect supercell, with a search for lower electronic states, in our DFT code (576 atoms): 58 s on one H100.", "HSE06 single point of the host alone in the perfect supercell, with a search for lower electronic states, in our DFT code (576 atoms): 47 s on one H100.", "dielectric-dependent r²SCAN hybrid single point of the defect in the perfect supercell, with a search for lower electronic states, in our DFT code (576 atoms): 72 s on one H100.", "dielectric-dependent r²SCAN hybrid single point of the host alone in the perfect supercell, with a search for lower electronic states, in our DFT code (576 atoms): 56 s on one H200."]}